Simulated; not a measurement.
{"formula": "Cs2BaNb2O7", "space_group": "C2/m", "property": "orbital make-up of the electronic states", "method": {"name": "r²SCAN, with Löwdin's projections of the states", "program": "our DFT code", "known_error": "In our tests on 61 crystals, our DFT code and VASP agreed within 0.05 eV on a centre and 1 point on a share nine times in ten, but another choice of orbitals often changes a share by 10 to 60% of itself, and typically moves a centre by 0.1 eV, or by 0.3 for an early metal's d and 0.7 for a metal's p."}, "notes": ["Our DFT code projects the states on free atoms' orbitals, made orthogonal by Löwdin's method, and our own script averages over energy, so counts and shares are approximate.", "A shell's centre is the mean energy of the middle 80% of its filled states, over all its element's atoms, and its marks are the means around their 10% and 90% points. Its count includes its share of the bonds, so a formally empty shell has one too.", "What a shell has below the lowest energy that is counted, as in the 2s bands of N, O and F, is left out, so its count can be short.", "Energies are from the valence-band top, and states are counted down to −12 eV, or −17 for Cs 5p and Ba 5p. A shell may have gaps between its marks, so its centre is a mean and needn't be a level. Weight in a distant band can pull a mark far out, and the centre too.", "The shares of the highest filled and the lowest empty state are means over any states that are degenerate with them. Those within 0.3 eV can differ, since a flatter band nearby can outweigh that state.", "The rest of the states lies in shells that aren't named, such as most elements' outer s, or in no orbital, as between the atoms. Most metals' empty p shells aren't projected on, so their neighbours' counts and shares take in part of that weight.", "The empty d shell of Ba is projected on for the shares, and not for the counts.", "The empty d shell of Cs isn't projected on, so the other atoms' shares take in part of that weight.", "The d shell of Ba is wide enough to take in part of the neighbours' states, so its weight in the filled states can be too high.", "These states are calculated without spin–orbit coupling, which would split Ba 5p and Cs 5p.", "The remaining notes are on the crystal's structure and ground state.", "The gap in r²SCAN is typically 20 to 30% too narrow, by our tests."], "values": {"filled_shells": {"Cs 5p": {"electrons_per_atom": 5.9, "centre_eV": -7.09, "lower_mark_eV": -7.7, "upper_mark_eV": -5.9}, "Ba 5p": {"electrons_per_atom": 5.9, "centre_eV": -10.15, "lower_mark_eV": -10.4, "upper_mark_eV": -8.4}, "Nb 4d": {"electrons_per_atom": 2.6, "centre_eV": -3.31, "lower_mark_eV": -5.1, "upper_mark_eV": -2.0}, "O 2p": {"electrons_per_atom": 5.0, "centre_eV": -1.96, "lower_mark_eV": -4.1, "upper_mark_eV": -0.5}}, "shares_within_0.3_eV_of_the_valence_band_top_percent": {"O 2p": 97, "Ba 5d": 1, "the rest": 2}, "shares_within_0.3_eV_of_the_conduction_band_bottom_percent": {"Nb 4d": 86, "O 2p": 11, "Ba 5d": 2, "the rest": 1}, "shares_of_the_highest_filled_state_percent": {"O 2p": 98, "the rest": 2}, "shares_of_the_lowest_empty_state_percent": {"Nb 4d": 86, "O 2p": 10, "Ba 5d": 3, "the rest": 1}}, "structure": {"cell": {"a": 5.794, "b": 5.781, "c": 12.295, "beta": 103.34}, "sites": [["Cs", "4i", 0.1928, 0, 0.3811], ["Ba", "2a", 0, 0, 0], ["Nb", "4i", 0.3927, 0, 0.8217], ["O", "2b", 0, 0.5, 0], ["O", "4i", 0.3402, 0, 0.6687], ["O", "8j", 0.1741, 0.2482, 0.834]], "relaxed_in": "r²SCAN", "starting_structure": "a calculated one from the Alexandria database"}, "ground_state": {"method": "r²SCAN", "program": "our DFT code", "energy_above_hull_meV_per_atom": 0, "magnetic_order": "none"}, "notes_on_the_results": {"notes": ["The highest energy at which Cs 5p holds most of the states is −6.55 eV, and the next band begins 1.50 eV above that. The highest energy at which Ba 5p holds most of the states is −9.95 eV, and the next band begins 1.95 eV above that."]}, "run_times": {"this_property": ["Our DFT code, r²SCAN single point with density of states, 2 runs (12 atoms, 108 k-points, 980-point k-mesh for the density of states): 26 to 35 s each on 16 vCPUs (Intel Xeon).", "Of these, the runs added for the analysis of the shells (methods run: r²SCAN) used 6.9 vCPU-minutes.", "Of these, the runs added for the analysis of the band edges (methods run: r²SCAN) used 9.3 vCPU-minutes.", "A calculation may also rest on runs that weren't added for it."]}}